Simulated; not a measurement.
{"formula": "SbAs3Se6", "space_group": "P2_1/m", "property": "surface energy and band edges", "of": {"face": "(1 0 -2)", "termination": "Se, with Sb at 0.34 Å beneath it as cut"}, "method": {"name": "r²SCAN+rVV10 on a slab, with HSE06 for the band edges that are marked so", "program": "dft", "known_error": "In our tests on ten faces, ionisation energies were on average 0.4 eV off in HSE06 and 0.8 in r²SCAN, and up to 1.1 and 1.7 too low (MgO), and seven faces' affinities 0.3 and 0.4 eV off on average, and up to 0.9 and 1.2; the surface energy is untested."}, "notes": ["Layers, chains or molecules can stay where the learned potential left them, with forces under the limit, so the outer atoms' moves are unsure.", "The cut breaks only long contacts, 2.3 Sb–Se (3.22 Å) per nm², for the two new faces together.", "The slab is bare and stoichiometric. A learned potential (PET-OMat) chose its cut and starting positions, from which r²SCAN+rVV10 relaxed it, with its middle held. A reconstruction may have been missed.", "The values leave out spin–orbit coupling.", "The remaining notes are on the crystal's structure and ground state.", "Without spin–orbit coupling, a narrow gap in r²SCAN+rVV10 of a compound of Sb, Te, Hg or Tl can be too wide as well as too narrow."], "structure": {"cell": {"a": 11.642, "b": 3.809, "c": 12.126, "beta": 107.32}, "sites": [["Sb", "2e", 0.1679, 0.25, 0.4781], ["As", "2e", 0.3645, 0.25, 0.947], ["As", "2e", 0.5882, 0.25, 0.6299], ["As", "2e", 0.9143, 0.25, 0.1488], ["Se", "2e", 0.14, 0.25, 0.9928], ["Se", "2e", 0.2532, 0.25, 0.2959], ["Se", "2e", 0.5602, 0.25, 0.8944], ["Se", "2e", 0.6041, 0.25, 0.437], ["Se", "2e", 0.7385, 0.25, 0.2149], ["Se", "2e", 0.984, 0.25, 0.6312]], "relaxed_in": "r²SCAN+rVV10", "starting_structure": "a calculated one from the Alexandria database", "slab": {"atoms": 60, "thickness_A": 17.7, "surface_cell": {"a": 3.81, "b": 22.83, "gamma": 90.0}}}, "values": {"surface_energy_J_per_m2": 0.2, "ionisation_energy_eV": 5.11, "electron_affinity_eV": 4.48, "ionisation_energy_hse06_eV": 5.27, "electron_affinity_hse06_eV": 4.33, "gap_at_face_eV": 0.63, "tensile_surface_stress_averaged_over_directions_N_per_m": 0.2, "outer_atoms_move_out_from_slab_middle_A": {"Se": 0.03}}, "ground_state": {"method": "r²SCAN+rVV10", "program": "dft", "energy_above_hull_meV_per_atom": 27, "magnetic_order": "none"}, "run_times": {"this_property": ["The learned potential PET-OMat, first guess at the structure, which DFT may not use (20 atoms): 8 s on 4 vCPUs (Intel Xeon).", "The learned potential PET-OMat, screening and relaxations of candidate slabs, 3 runs (at most 128 atoms): from 98 s (1 face) to 9.5 min (12 faces) on 16 vCPUs, summing to 13 min.", "r²SCAN+rVV10 single point, 9 runs (cell with vacuum): from 7 s (40 atoms, 5 k-points) to 1.9 min (60 atoms, 16 k-points) on 16 vCPUs, summing to 7.8 min.", "r²SCAN+rVV10 single point, 5 runs (20 atoms): from 25 s (72 k-points) to 82 s (64 k-points) on 4 vCPUs, summing to 4.4 min.", "r²SCAN+rVV10 relaxation in a fixed cell (20 atoms, 12 k-points, cell with vacuum, 8 steps): 2.8 min on 4 vCPUs (Intel Xeon Platinum 8488C).", "r²SCAN+rVV10 relaxation in a fixed cell, 5 runs (cell with vacuum): from 49 s (40 atoms, 6 k-points, 8 steps) to 5.3 min (40 atoms, 12 k-points, 9 steps) on 16 vCPUs (Intel Xeon), summing to 12 min.", "r²SCAN+rVV10 single point with band energies, 5 runs: from 6 s (20 atoms, 42 k-points, bands at 1 k-point) to 2.8 min (60 atoms, 16 k-points, bands at 21 k-points, cell with vacuum) on 16 vCPUs, summing to 5.8 min.", "HSE06 single point with band energies (20 atoms, 36 k-points, bands at 5 k-points): 29 s on 32 vCPUs (AMD EPYC).", "HSE06 single point, 3 runs (cell with vacuum): from 93 s (40 atoms, 5 k-points) to 6.2 min (40 atoms, 10 k-points) on 16 vCPUs (Intel Xeon), summing to 10 min.", "Together these used 14 vCPU-hours.", "These runs were for 3 cuts of its faces together."]}}